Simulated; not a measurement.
{"formula": "ScGeTaO6", "space_group": "P4_2nm", "property": "infrared spectrum", "method": {"name": "r²SCAN, from the harmonic vibrations at Γ and the Born charges", "program": "dft", "known_error": "In our tests of r²SCAN on 200 measured infrared and Raman lines of 41 crystals, half of the frequencies were within 1.6% and nine in ten within 7%, soft ones worst, but no intensity was compared with a measurement."}, "notes": ["By symmetry, the optical modes are 3B1 + 9B2, seen in Raman spectra alone; 8A1 + 14E, seen in both Raman and infrared spectra; and 3A2, seen in neither.", "Only a few kinds of bond are examined in naming a mode's motion, so it may also stretch others.", "The lines are at their harmonic, transverse frequencies. Stability away from Γ wasn't calculated. Intensities are areas, averaged over directions and for a mole of the formula as it's written. A relative one has the largest as 100, and is null where symmetry forbids the line. Brackets give the direction of the field that is absorbed. Only the main shares of the kinetic energy are given.", "The values leave out spin–orbit coupling.", "The remaining notes are on the crystal's structure and ground state.", "The gap in r²SCAN is typically 20 to 30% too narrow, by our tests."], "caution": "Some of these results are doubtful; see the notes after them.", "values": {"infrared_active_lines": 22, "strongest_line_cm-1": 271, "its_intensity_km_per_mol": 2316, "total_intensity_km_per_mol": 11484, "highest_polar_longitudinal_frequency_cm-1": 818, "lines": [{"frequency_cm-1": 80, "symmetry": "E (⊥ c)", "relative_intensity": 0, "raman_active": true, "kinetic_energy": "Ta 76%"}, {"frequency_cm-1": 139, "symmetry": "B1", "relative_intensity": null, "raman_active": true, "kinetic_energy": "O 100%"}, {"frequency_cm-1": 146, "symmetry": "E (⊥ c)", "relative_intensity": 3, "raman_active": true, "kinetic_energy": "Sc 47%, Ge 43%"}, {"frequency_cm-1": 150, "symmetry": "B2", "relative_intensity": null, "raman_active": true, "kinetic_energy": "Ta 67%"}, {"frequency_cm-1": 197, "symmetry": "A2", "relative_intensity": null, "raman_active": false, "kinetic_energy": "O 100%"}, {"frequency_cm-1": 217, "symmetry": "E (⊥ c)", "relative_intensity": 40, "raman_active": true, "kinetic_energy": "Ta 48%, O 32%, Ge 18%"}, {"frequency_cm-1": 241, "symmetry": "E (⊥ c)", "relative_intensity": 27, "raman_active": true, "kinetic_energy": "Sc 49%, O 37%"}, {"frequency_cm-1": 262, "symmetry": "B2", "relative_intensity": null, "raman_active": true, "kinetic_energy": "Ge 50%, Ta 21%, O 18%"}, {"frequency_cm-1": 264, "symmetry": "A2", "relative_intensity": null, "raman_active": false, "kinetic_energy": "O 100%"}, {"frequency_cm-1": 271, "symmetry": "E (⊥ c)", "relative_intensity": 100, "raman_active": true, "kinetic_energy": "Ge 50%, O 42%"}, {"frequency_cm-1": 291, "symmetry": "E (⊥ c)", "relative_intensity": 7, "raman_active": true, "kinetic_energy": "O 85%"}, {"frequency_cm-1": 292, "symmetry": "A1 (∥ c)", "relative_intensity": 19, "raman_active": true, "kinetic_energy": "Ta 52%, Ge 26%, O 19%"}, {"frequency_cm-1": 311, "symmetry": "E (⊥ c)", "relative_intensity": 12, "raman_active": true, "kinetic_energy": "O 57%, Sc 35%"}, {"frequency_cm-1": 331, "symmetry": "E (⊥ c)", "relative_intensity": 0, "raman_active": true, "kinetic_energy": "O 33%, Sc 29%, Ge 29%"}, {"frequency_cm-1": 333, "symmetry": "B1", "relative_intensity": null, "raman_active": true, "kinetic_energy": "O 100%"}, {"frequency_cm-1": 348, "symmetry": "B2", "relative_intensity": null, "raman_active": true, "kinetic_energy": "Sc 56%, O 23%, Ge 19%"}, {"frequency_cm-1": 354, "symmetry": "A1 (∥ c)", "relative_intensity": 73, "raman_active": true, "kinetic_energy": "Sc 75%, O 24%"}, {"frequency_cm-1": 375, "symmetry": "A1 (∥ c)", "relative_intensity": 69, "raman_active": true, "kinetic_energy": "Ge 54%, O 36%", "motion": "stretches Ge–O"}, {"frequency_cm-1": 425, "symmetry": "E (⊥ c)", "relative_intensity": 0, "raman_active": true, "kinetic_energy": "O 95%"}, {"frequency_cm-1": 438, "symmetry": "B1", "relative_intensity": null, "raman_active": true, "kinetic_energy": "O 100%"}, {"frequency_cm-1": 445, "symmetry": "E (⊥ c)", "relative_intensity": 1, "raman_active": true, "kinetic_energy": "O 99%"}, {"frequency_cm-1": 454, "symmetry": "A2", "relative_intensity": null, "raman_active": false, "kinetic_energy": "O 100%"}, {"frequency_cm-1": 477, "symmetry": "B2", "relative_intensity": null, "raman_active": true, "kinetic_energy": "O 92%"}, {"frequency_cm-1": 478, "symmetry": "E (⊥ c)", "relative_intensity": 12, "raman_active": true, "kinetic_energy": "O 93%"}, {"frequency_cm-1": 517, "symmetry": "A1 (∥ c)", "relative_intensity": 7, "raman_active": true, "kinetic_energy": "O 100%", "motion": "stretches Ge–O"}, {"frequency_cm-1": 518, "symmetry": "E (⊥ c)", "relative_intensity": 81, "raman_active": true, "kinetic_energy": "O 94%", "motion": "stretches Ta–O"}, {"frequency_cm-1": 532, "symmetry": "E (⊥ c)", "relative_intensity": 10, "raman_active": true, "kinetic_energy": "O 97%", "motion": "stretches Ge–O and Ta–O"}, {"frequency_cm-1": 539, "symmetry": "B2", "relative_intensity": null, "raman_active": true, "kinetic_energy": "O 93%", "motion": "stretches Ge–O"}, {"frequency_cm-1": 549, "symmetry": "A1 (∥ c)", "relative_intensity": 2, "raman_active": true, "kinetic_energy": "O 98%"}, {"frequency_cm-1": 634, "symmetry": "E (⊥ c)", "relative_intensity": 30, "raman_active": true, "kinetic_energy": "O 97%", "motion": "stretches Ta–O and Ge–O"}, {"frequency_cm-1": 638, "symmetry": "A1 (∥ c)", "relative_intensity": 0, "raman_active": true, "kinetic_energy": "O 100%", "motion": "stretches Ta–O"}, {"frequency_cm-1": 649, "symmetry": "B2", "relative_intensity": null, "raman_active": true, "kinetic_energy": "O 97%", "motion": "stretches Ta–O"}, {"frequency_cm-1": 704, "symmetry": "B2", "relative_intensity": null, "raman_active": true, "kinetic_energy": "O 81%", "motion": "stretches Ge–O"}, {"frequency_cm-1": 725, "symmetry": "A1 (∥ c)", "relative_intensity": 1, "raman_active": true, "kinetic_energy": "O 99%", "motion": "stretches Ge–O"}, {"frequency_cm-1": 726, "symmetry": "B2", "relative_intensity": null, "raman_active": true, "kinetic_energy": "O 91%", "motion": "stretches Ta–O and Ge–O"}, {"frequency_cm-1": 813, "symmetry": "A1 (∥ c)", "relative_intensity": 0, "raman_active": true, "kinetic_energy": "O 100%", "motion": "stretches Ta–O"}, {"frequency_cm-1": 844, "symmetry": "B2", "relative_intensity": null, "raman_active": true, "kinetic_energy": "O 98%", "motion": "stretches Ta–O and Ge–O"}]}, "structure": {"cell": {"a": 4.649, "c": 9.135}, "sites": [["Sc", "2a", 0, 0, 0], ["Ge", "2a", 0, 0, 0.3303], ["Ta", "2a", 0, 0, 0.6673], ["O", "4c", 0.1836, 0.1836, 0.4898], ["O", "4c", 0.1962, 0.1962, 0.178], ["O", "4c", 0.208, 0.208, 0.8192]], "relaxed_in": "r²SCAN", "starting_structure": "a calculated one from the Alexandria database"}, "ground_state": {"method": "r²SCAN", "program": "dft", "energy_above_hull_meV_per_atom": 57, "magnetic_order": "none"}, "notes_on_the_results": {"notes": ["The second strongest line, at 518 cm⁻¹, is 81% as strong as the strongest, so a small error could make them change places.", "The Born charges, as means over directions and each element's atoms, are 4.18 for Sc, 4.71 for Ge, 6.68 for Ta and −2.59 for O. A line's dipole needn't follow from the mean Born charges, since their principal values run from −4.30 to −1.33 for O."]}, "run_times": {"this_property": ["r²SCAN DFPT Γ-point phonons, permittivity and Born charges with their ground state (18 atoms, 64 k-points, further k-points of its own for the field's response): 32 s on 16 vCPUs (AMD EPYC)."]}}